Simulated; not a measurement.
{"formula": "InPO4", "space_group": "Cmcm", "property": "point defect", "of": {"defect": "interstitial In"}, "method": {"name": "HSE06 supercell at one k-point, with the atoms held where r²SCAN left them after a search in PBEsol, and corrected for its size", "program": "VASP 6.6.1, with our DFT code for the band gap and the permittivities, and pydefect 0.10.1 for the correction", "known_error": "This sort of defect wasn't checked systematically, but donors' levels deeper than 0.1 eV were 0.3 eV from measured ones on average, and anion vacancies' 0.5 eV."}, "notes": ["Charges from +3 to +1 were calculated, in a supercell of 96 atoms whose images lie 10.7 Å apart. There, at one mean-value k-point, away from Γ, VASP relaxed eight defect structures with PBEsol, and then, with r²SCAN, the best at each charge that the defect held. A relaxation stops, often at its first step in the second functional, once it is predicted to gain under 4 meV more in the first or 8 meV in the second, and that gain is counted. One that runs out of steps may have up to 50 meV left. The size correction (after Kumagai and Oba) uses a static permittivity of 6.1 to 11.8 by axis.", "Only its likeliest places were calculated, so a lower one may have been missed. Only the nearest neighbours are listed, so longer bonds may be left out.", "The remaining notes are on the crystal's structure and ground state.", "The gap in r²SCAN is typically 20 to 30% too narrow, by our tests."], "caution": "Some of these results are doubtful; see the notes after them.", "values": {"host_band_gap_eV": 4.46, "stable_charges": null, "transition_levels": [{"charges": "+3/+1", "above_valence_band_eV": 3.09, "below_conduction_band_eV": 1.37}, {"charges": "+1/0", "above_valence_band_eV": null, "below_conduction_band_eV": null}]}, "structure": {"cell": {"a": 5.334, "b": 8.029, "c": 6.813}, "sites": [["In", "4a", 0, 0, 0], ["P", "4c", 0, 0.3528, 0.25], ["O", "8f", 0, 0.2537, 0.0609], ["O", "8g", 0.239, 0.4666, 0.25]], "relaxed_in": "r²SCAN", "starting_structure": "a measured one from the Crystallography Open Database"}, "ground_state": {"method": "r²SCAN", "program": "our DFT code", "energy_above_hull_meV_per_atom": 0, "magnetic_order": "none"}, "notes_on_the_results": {"notes": ["VASP then ran HSE06 on three of the defect's structures and on the perfect cell, with the atoms held. Those are the states that were stable in r²SCAN or might become so, and the hybrid hasn't tested any other charge. The valence-band top is the perfect cell's highest level, moved by r²SCAN's step from its k-point to the true top, and the gap of 4.5 eV is HSE06's by our DFT code.", "The study in r²SCAN has these doubts. No charge more negative than +1 was calculated. The defect may rearrange again to take more carriers, so which of those are stable isn't known. The hybrid ran only on its structures, so a level beside a charge of 0 isn't settled here either.", "As the Fermi level rises through the gap, the defect's charge seems to go from +3 to +1, then 0. (+3/+1) lies 3.09 eV above the valence-band top and 1.37 eV below the conduction-band bottom. It takes more than one electron at once, but there the charge +2 lies 0.03 eV higher, so near that a negative U isn't shown. (+1/0) is shallow: no supercell had that charge, and a hydrogen-like model with a calculated band mass of 0.38 free-electron masses binds it by roughly 0.077 eV. No negative state was found to be stable in the gap.", "Counting from the valence-band top, the study from r²SCAN's energies, in the same gap, has (+3/+1) at 3.06 eV; (+1/0) shallow, about 0.077 eV from the conduction-band bottom by a hydrogen-like model. Not all of that study's levels are settled.", "At a charge of +3, it has 6 O at 2.10 to 2.35 Å. At a charge of +1, it has 6 O at 2.37 to 2.81 Å.", "No run was made at a charge of 0, so a deeper state there isn't ruled out. No run was made at a negative charge, since the search stops where PBEsol shows no level of the defect's own for more electrons, so such a state isn't ruled out. No search was made for a distortion that traps its electron on the host's atoms, and one so light is taken to stay free.", "HSE06 often makes so wide a gap too narrow, by a few tenths of an eV or, in the widest, by over 2 eV, so levels may lie further from one edge or both than is given, and one just inside the true gap may be missed."]}, "run_times": {"this_property": ["Our DFT code, r²SCAN single point (12 atoms, 60 k-points): 4 s on 4 vCPUs (AMD EPYC).", "Our DFT code, HSE06 single point with band energies (12 atoms, 48 k-points, bands at 1 k-point): 19 s on 16 vCPUs (AMD EPYC).", "Our DFT code, r²SCAN single point with band energies (12 atoms, 180 k-points, bands at 4 k-points): 6 s on 4 vCPUs (AMD EPYC).", "Our DFT code, r²SCAN DFPT Γ-point phonons, permittivity and Born charges with their ground state (12 atoms, 60 k-points, further k-points of its own for the field's response): 15 s on 16 vCPUs (AMD EPYC).", "pydefect, finite-size charge corrections, 14 runs: 2 to 3 s each on 4 vCPUs (AMD EPYC), summing to 35 s.", "Its runs, timed or not, include those on the perfect crystal, and the semilocal search for the defect's structures."]}}